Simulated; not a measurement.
{"material": "Fm-3m VN(100) on P6₃/mmc ScTe(10-11)", "family": "joints between two conductors", "design": {"substrate": "ScTe", "film": "VN", "fit": 1}, "method": "One abrupt interface between two stoichiometric slabs in vacuum, at 0 K, with the film strained to the substrate. Indices are on the axes of each space group's standard setting. Each crystal was relaxed beforehand in r²SCAN+rVV10 in VASP. The learned potential PET-MAD ranked its faces and endings, and with D3 chose the arrangement, and but for magnetic metals and some other magnets set the film's thinning and inner displacements and each slab's far face, which DFT holds as they are. r²SCAN+rVV10 in our DFT code (PAW, 480 eV, dipole correction) relaxed up to 6 Å on each side of the interface, and the same atoms of each slab alone, for up to three pairs of endings. The values are those of the pair with the highest work of separation less the cost of its two cuts, which is the potential's less what the bare slabs gain in DFT.", "check_against_measurements": {"summary": "The works were compared with published values for 30 pairs. The 6 pairs of solid elements, whose values rest on estimated surface energies, were 0.27 J/m² off (root mean square), but the 24 of a metal on a carbide, nitride or boride, mostly measured as liquid drops and then raised by 28% (the median by which the solid metals' calculated surface energies exceed their liquids' measured surface tensions), were 1.3 J/m² too high on average, and their differences hardly beat predicting none (1.15 against 1.26 J/m²). The work functions of 41 faces, nearly all of elements, were 0.31 eV off, and 0.11 eV too low on average. Works between other compounds, and the distance, are unchecked. About a fifth of the library was added after this comparison: most of its magnets, ordered alloys and semimetals, every crystal of over 24 atoms, and those with Pr, Nd or a noble gas.", "properties": {"work of separation": {"bar": "missed, with an error in a change of 1.18 J/m², against a bar of 0.45 and 1.44 for predicting no change", "least_change_taken_as_resolved": "1.45 J/m²"}, "contact potential": {"bar": "missed, with an error in a change of 0.41 eV, against a bar of 0.30 and 0.82 for predicting no change", "least_change_taken_as_resolved": "0.45 eV"}}}, "warnings": ["VN is taken to have no magnetic order, and so has no spin here, whether or not r²SCAN would give it a moment.", "Nothing tests how far the two crystals would react in time, or whether this interface could be grown. Other faces, endings or oxygen contents can give very different values."], "caution": "Some of these results are doubtful; see the notes after them.", "substrate": {"formula": "ScTe", "space_group": "P6_3/mmc", "lattice_lengths_A": [4.122, 4.122, 13.718], "face": "(10-11)", "cells_in_the_ending": 1, "outer_planes_before_relaxing": "Te, Sc at 0.7 Å, ScTe at 1.4 Å, Sc at 1.6 Å (the cut goes through a plane of Te₂, and leaves it partly filled, with Te)", "on_the_relaxed_bare_face": "each element's outermost atom lies at a depth of 0.0 Å for Te and 1.0 Å for Sc", "bare_work_function_eV": 3.63}, "film": {"formula": "VN", "space_group": "Fm-3m", "lattice_lengths_A": [4.099, 4.099, 4.099], "face": "(100)", "cells_in_the_ending": 1, "outer_planes_before_relaxing": "VN, VN at 2.0 Å", "on_the_relaxed_bare_face": "each element's outermost atom lies at a depth of 0.0 Å for N and 0.3 Å for V", "note": "The lattice lengths are the unstrained crystal's, and the bare levels the strained film's.", "bare_work_function_eV": 3.77}, "fit": "7 cells of VN(100) on 1 of ScTe(10-11), with [001] along [1-210], in 58.4 Å² and 116 atoms; the film is strained by +0.5% and −1.2% in the plane and +0.4% along its normal", "values": {"work_of_separation_J_per_m2": 1.72, "shortest_distance_across_A": 2.1, "contact_potential_eV": 0.14}, "standard_errors": {}, "definitions": {"work_of_separation_J_per_m2": "The energy to part the interface into two relaxed slabs, with the film still strained.", "shortest_distance_across_A": "The shortest distance between an atom of the substrate and one of the film.", "contact_potential_eV": "The film's work function less the substrate's, on the bare faces that join."}, "search": ["the learned potential PET-MAD, with D3's dispersion, relaxed 32 placings of 2 pairs of endings, and has a work of separation of 1.63 J/m² for this one", "ScTe ends, before relaxing and in one cell of its face, in Te, Sc at 0.7 Å, ScTe at 1.4 Å, Sc at 1.6 Å (the cut goes through a plane of Te₂, and leaves it partly filled, with Te)", "VN ends, before relaxing and in one cell of its face, in VN, VN at 2.0 Å"], "other_endings": ["in the same DFT with ScTe ending in Te₂, Sc at 1.0 Å, ScTe at 1.6 Å, Sc at 1.9 Å (the cut goes through a plane of Te₃, and leaves it partly filled, with Te₂), which ranks 1.25 J/m² behind: contact potential −0.36 eV and work of separation 0.48 J/m², with a bare work function of 4.13 eV for ScTe and V–Te nearest across (its joined cell's furthest atom, of Te, moved 0.39 Å)"], "bonding": "shortest distance across 2.10 Å (N–Sc, the film's atom first); contacts within 1.17 times their covalent radii and 0.7 Å of both atoms' shortest: N–Sc 6.8 per nm² at 2.10–2.16 Å, V–Te 3.4 per nm² at 3.05–3.08 Å", "structure": {"cell_A": [[4.122, 0.0, 0.0], [-2.061, 14.175, 0.0], [0.0, 0.0, 38.4]], "symbols": "Te Te Sc Sc Te Sc Sc Te Te Te Sc Sc Te Sc Sc Te Te Te Sc Sc Te Sc Sc Te Te Te Sc Sc Te Sc Sc Te V N V N V N V N V N V N V N V N V N V N V N V N V N V N V N V N V N V N V N V N V N V N V N V N V N V N V N V N V N V N V N V N V N V N V N V N V N V N V N V N V N V N", "substrate_atoms": 32, "positions_from_the_learned_potential_A": [[2.06, 3.79, 6.53], [-0.0, 7.68, 6.81], [2.06, 9.55, 7.81], [0.0, 2.79, 8.2], [-0.0, 11.61, 8.03], [2.06, 6.14, 8.26], [2.06, 13.28, 9.21], [2.06, 1.17, 9.66], [-0.0, 4.9, 10.01], [2.06, 8.41, 10.35], [0.0, 10.5, 10.82], [2.06, 3.51, 11.57], [2.06, 12.32, 11.79], [0.0, 7.02, 11.89], [2.06, 0.08, 12.47], [0.0, 2.12, 13.17], [2.06, 5.74, 13.46], [-0.0, 9.36, 13.75], [2.06, 11.39, 14.45], [-0.0, 4.41, 14.98], [-0.0, 13.16, 15.22], [2.07, 8.13, 15.5], [-0.01, 0.89, 15.72], [2.05, 2.84, 16.34], [0.02, 6.73, 16.95], [2.07, 10.34, 17.54], [0.02, 12.01, 19.15], [2.13, 6.07, 19.22], [2.05, 14.14, 18.46], [0.03, 8.71, 19.21], [2.07, 2.02, 19.21], [-0.0, 3.99, 18.98], [0.18, 0.14, 31.62], [2.25, 12.29, 31.87], [2.26, 0.13, 29.82], [0.2, 0.13, 29.7], [0.19, 0.14, 27.67], [2.25, 0.14, 27.67], [2.07, 0.06, 25.74], [0.09, 0.19, 25.64], [0.06, 0.15, 23.55], [2.16, 0.14, 23.63], [2.34, 0.16, 21.72], [0.21, 0.18, 21.53], [0.18, 4.19, 31.62], [0.19, 2.17, 31.87], [2.26, 4.18, 29.82], [0.2, 4.18, 29.7], [0.19, 4.19, 27.67], [2.25, 4.19, 27.67], [2.38, 4.25, 25.7], [0.28, 4.3, 25.68], [0.05, 4.15, 23.67], [2.17, 4.24, 23.65], [2.39, 4.12, 21.76], [0.21, 4.21, 21.74], [2.24, 2.17, 31.62], [2.25, 0.14, 31.87], [0.2, 2.16, 29.82], [2.26, 2.16, 29.7], [2.25, 2.16, 27.67], [0.19, 2.16, 27.67], [0.03, 2.32, 25.71], [2.18, 2.17, 25.62], [2.29, 2.19, 23.52], [0.21, 2.16, 23.67], [0.04, 2.16, 21.75], [2.17, 2.17, 21.38], [0.18, 8.24, 31.62], [0.19, 6.22, 31.87], [2.26, 8.23, 29.82], [0.2, 8.23, 29.7], [0.19, 8.24, 27.67], [2.25, 8.24, 27.67], [2.4, 8.31, 25.73], [0.27, 8.3, 25.56], [0.29, 8.26, 23.38], [2.3, 8.28, 23.56], [2.14, 8.27, 21.51], [0.12, 8.37, 21.36], [2.24, 6.22, 31.62], [2.25, 4.19, 31.87], [0.2, 6.21, 29.82], [2.26, 6.21, 29.7], [2.25, 6.21, 27.67], [0.19, 6.21, 27.67], [0.07, 6.34, 25.72], [2.21, 6.28, 25.58], [2.14, 6.32, 23.4], [0.12, 6.25, 23.59], [0.19, 6.35, 21.61], [2.23, 6.15, 21.36], [0.18, 12.29, 31.62], [0.19, 10.27, 31.87], [2.26, 12.28, 29.82], [0.2, 12.28, 29.7], [0.19, 12.29, 27.67], [2.25, 12.29, 27.67], [-1.75, 12.34, 25.73], [0.25, 12.28, 25.56], [0.27, 12.28, 23.42], [2.29, 12.3, 23.59], [2.14, 12.36, 21.67], [0.14, 12.38, 21.27], [2.24, 10.27, 31.62], [2.25, 8.24, 31.87], [0.2, 10.26, 29.82], [2.26, 10.26, 29.7], [2.25, 10.26, 27.67], [0.19, 10.26, 27.67], [0.06, 10.28, 25.71], [2.2, 10.3, 25.58], [2.15, 10.27, 23.42], [0.14, 10.28, 23.58], [0.29, 10.39, 21.56], [2.26, 10.35, 21.34]], "relaxed_positions_A": [[2.06, 3.79, 6.53], [-0.0, 7.68, 6.81], [2.06, 9.55, 7.81], [0.0, 2.79, 8.2], [-0.0, 11.61, 8.03], [2.06, 6.14, 8.26], [2.06, 13.28, 9.21], [2.06, 1.17, 9.66], [-0.0, 4.9, 10.01], [2.06, 8.41, 10.35], [0.0, 10.5, 10.82], [2.06, 3.51, 11.57], [2.06, 12.32, 11.79], [0.0, 7.02, 11.89], [2.06, 0.08, 12.47], [0.0, 2.12, 13.17], [2.06, 5.74, 13.46], [0.0, 9.36, 13.75], [2.06, 11.39, 14.45], [-0.01, 4.42, 14.97], [-0.01, 13.18, 15.22], [2.08, 8.07, 15.49], [-0.02, 0.92, 15.75], [2.03, 2.87, 16.37], [0.04, 6.67, 16.99], [2.11, 10.34, 17.5], [0.02, 12.12, 19.16], [2.17, 6.06, 19.35], [2.05, 14.13, 18.46], [0.11, 8.74, 19.19], [2.03, 1.95, 19.32], [-0.04, 3.89, 19.14], [0.27, 0.3, 31.67], [2.33, 12.45, 31.92], [2.34, 0.3, 29.86], [0.28, 0.3, 29.75], [0.27, 0.3, 27.71], [2.33, 0.3, 27.71], [2.22, 0.17, 25.76], [0.21, 0.33, 25.7], [0.25, 0.25, 23.63], [2.32, 0.29, 23.65], [2.39, 0.19, 21.74], [0.27, 0.29, 21.56], [0.27, 4.35, 31.67], [0.27, 2.33, 31.92], [2.34, 4.35, 29.86], [0.28, 4.35, 29.75], [0.27, 4.35, 27.71], [2.33, 4.35, 27.71], [2.51, 4.27, 25.71], [0.4, 4.44, 25.75], [0.19, 4.31, 23.75], [2.31, 4.37, 23.7], [2.5, 4.17, 21.77], [0.36, 4.37, 21.82], [2.33, 2.33, 31.67], [2.33, 0.3, 31.92], [0.28, 2.32, 29.86], [2.34, 2.32, 29.75], [2.33, 2.33, 27.71], [0.27, 2.33, 27.71], [0.16, 2.45, 25.72], [2.28, 2.27, 25.65], [2.42, 2.33, 23.53], [0.33, 2.28, 23.7], [0.11, 2.36, 21.77], [2.22, 2.22, 21.45], [0.27, 8.4, 31.67], [0.27, 6.38, 31.92], [2.34, 8.4, 29.86], [0.28, 8.4, 29.75], [0.27, 8.4, 27.71], [2.33, 8.4, 27.71], [2.54, 8.41, 25.77], [0.41, 8.42, 25.59], [0.35, 8.35, 23.38], [2.39, 8.4, 23.59], [2.26, 8.45, 21.59], [0.23, 8.48, 21.3], [2.33, 6.38, 31.67], [2.33, 4.35, 31.92], [0.28, 6.37, 29.86], [2.34, 6.37, 29.75], [2.33, 6.38, 27.71], [0.27, 6.38, 27.71], [0.25, 6.51, 25.75], [2.36, 6.37, 25.65], [2.32, 6.42, 23.49], [0.28, 6.36, 23.65], [0.28, 6.49, 21.67], [2.34, 6.31, 21.43], [0.27, 12.45, 31.67], [0.27, 10.43, 31.92], [2.34, 12.45, 29.86], [0.28, 12.45, 29.75], [0.27, 12.45, 27.71], [2.33, 12.45, 27.71], [-1.67, 12.48, 25.76], [0.34, 12.37, 25.6], [0.36, 12.4, 23.48], [2.41, 12.4, 23.63], [2.2, 12.45, 21.72], [0.19, 12.44, 21.28], [2.33, 10.43, 31.67], [2.33, 8.4, 31.92], [0.28, 10.42, 29.86], [2.34, 10.42, 29.75], [2.33, 10.43, 27.71], [0.27, 10.43, 27.71], [0.22, 10.34, 25.75], [2.33, 10.42, 25.63], [2.32, 10.38, 23.48], [0.28, 10.39, 23.57], [0.33, 10.48, 21.6], [2.35, 10.45, 21.35]], "largest_force_eV_per_A": 0.076}, "notes_on_the_results": {"warnings": ["The joined cell has rearranged, moving an atom of Sc in ScTe by 1.3 Å, and another search could end elsewhere."]}, "run_times": ["structure search with the learned potential PET-MAD and D3 (116 atoms): 182 s on 16 vCPUs (Intel Xeon).", "r²SCAN+rVV10 relaxation of a slab in our DFT code, 7 runs (32 to 116 atoms): 53 to 1,574 s each on 16 vCPUs (Intel Xeon).", "r²SCAN+rVV10 single point of a slab in our DFT code, 5 runs (32 to 116 atoms): 41 to 246 s each on 16 vCPUs (Intel Xeon)."]}